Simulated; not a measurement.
{"formula": "TaMnAl", "space_group": "Imma", "property": "orbital make-up of the electronic states", "method": {"name": "r²SCAN, with Löwdin's projections of the states", "program": "our DFT code", "known_error": "In our tests on 61 crystals, our DFT code and VASP agreed within 0.05 eV on a centre and 1 point on a share nine times in ten, but another choice of orbitals often changes a share by 10 to 60% of itself, and typically moves a centre by 0.1 eV, or by 0.3 for an early metal's d and 0.7 for a metal's p."}, "notes": ["Our DFT code projects the states on free atoms' orbitals, made orthogonal by Löwdin's method, and our own script averages over energy, so counts and shares are approximate.", "A shell's centre is the mean energy of the middle 80% of its filled states, over all its element's atoms, and its marks are the means around their 10% and 90% points. Its count includes its share of the bonds, so a formally empty shell has one too.", "Energies are from the Fermi level, and states are counted down to −12 eV, or −17 for Ta 5d and Al 3p. A shell may have gaps between its marks, so its centre is a mean and needn't be a level. Weight in a distant band can pull a mark far out, and the centre too.", "Densities of states are of both spins, and are converged to about 5%, except beside narrow peaks and in dips. Those at the Fermi level are averaged over about 0.1 eV, so beside a steep edge they take in its tail.", "The rest of the states lies in shells that aren't named, such as most elements' outer s, or in no orbital, as between the atoms. Most metals' empty p shells aren't projected on, so their neighbours' counts and shares take in part of that weight.", "These states are calculated without spin–orbit coupling, which would split Ta 5d.", "The remaining notes are on the crystal's structure and ground state.", "r²SCAN can give a metal moments that are too large, or that the real one lacks, and can choose the wrong order."], "values": {"filled_shells": {"Ta 5d": {"electrons_per_atom": 4.1, "centre_eV": -1.91, "lower_mark_eV": -4.8, "upper_mark_eV": -0.5}, "Mn 3d": {"electrons_per_atom": 5.7, "centre_eV": -2.87, "lower_mark_eV": -4.3, "upper_mark_eV": -0.9}, "Al 3p": {"electrons_per_atom": 2.5, "centre_eV": -3.54, "lower_mark_eV": -6.8, "upper_mark_eV": -1.1}}, "states_at_the_fermi_level_per_eV_per_atom": 0.25, "mean_states_per_eV_per_atom_in_ranges_from_the_fermi_level": {"−1.5 to 0 eV": 0.83, "−0.3 to 0 eV": 0.32, "0 to 0.3 eV": 0.45, "0 to 1.5 eV": 0.76}, "shares_at_the_fermi_level_percent": {"Mn 3d": 44, "Ta 5d": 33, "Al 3p": 11, "the rest": 12}, "states_at_the_fermi_level_per_eV_per_atom_of_its_element": {"Ta 5d": 0.24, "Mn 3d": 0.32, "Al 3p": 0.083}}, "structure": {"cell": {"a": 4.921, "b": 5.123, "c": 7.124}, "sites": [["Ta", "4e", 0, 0.25, 0.6307], ["Mn", "4c", 0.25, 0.25, 0.25], ["Al", "4a", 0, 0, 0]], "relaxed_in": "r²SCAN", "starting_structure": "a calculated one from the Alexandria database"}, "ground_state": {"method": "r²SCAN", "program": "our DFT code", "energy_above_hull_meV_per_atom": 0, "magnetic_order": "antiferromagnetic"}, "notes_on_the_results": {"notes": ["Within 1.5 eV of the Fermi level the density of states, per eV and atom and averaged over about 0.1 eV, is highest (1.43) at −1.00 eV. It stays above half of that from −1.33 to −0.33 eV. Within 1.5 eV of the Fermi level it is lowest (0.23) at −0.05 eV."]}, "run_times": {"this_property": ["Our DFT code, r²SCAN single point with density of states (12 atoms, 245 k-points, 1,638-point k-mesh for the density of states, spin-polarised): 29 s on 16 vCPUs (AMD EPYC)."]}}